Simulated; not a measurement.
{"formula": "Y3S4", "space_group": "C2/m", "property": "relaxed structure and formation energy", "method": {"name": "r²SCAN", "program": "dft", "known_error": "On compounds other than oxides and halides in our tests, it missed measured formation enthalpies by 0.06 eV per atom and volumes by 1.6% on average. Its competing phases and elements may have used any of our builds. Put on one zero, their energies agreed within 0.13 meV per atom in nine of ten, but about one magnetic run in fifty ended in another state."}, "notes": ["A learned potential took the relaxation's first steps, and DFT finished it. No distortion of lower symmetry was looked for, except any that an order of spins or orbitals brings, so the crystal may be unstable against one.", "The hull is built from a list of measured and predicted phases of these elements, in the same method. Most of those were relaxed by a learned potential and then loosely by DFT, which in a few left the potential's cell as it was.", "In our tests the cohesive energies of 22 transition metals missed by 0.4 eV per atom on average, and a compound carries its elements' errors in proportion.", "The states at the Fermi level are averaged over about 0.1 eV.", "A label such as Y1 counts that element's sites, in the structure's order.", "The formation energy is relative to hcp Y (ferromagnetic in r²SCAN, unlike the real metal; the moments lower that metal by about 40 meV per Y atom) and orthorhombic S₈."], "structure": {"cell": {"a": 12.972, "b": 3.924, "c": 6.88, "beta": 101.96}, "sites": [["Y", "2a", 0, 0, 0], ["Y", "4i", 0.2399, 0, 0.7405], ["S", "4i", 0.1338, 0, 0.3599], ["S", "4i", 0.3751, 0, 0.1167]], "relaxed_in": "r²SCAN", "before_relaxation": {"source": "a guess, made by putting other elements into another crystal's structure, and relaxing or resizing it with learned potentials", "space_group": "C2/m", "cell": {"a": 12.942, "b": 3.959, "c": 6.836, "beta": 101.2}, "sites": [["Y", "2a", 0, 0, 0], ["Y", "4i", 0.2428, 0, 0.7423], ["S", "4i", 0.1326, 0, 0.3624], ["S", "4i", 0.3763, 0, 0.119]]}}, "values": {"formation_energy_eV_per_atom": -2.388, "energy_above_hull_meV_per_atom": 0, "cohesive_energy_eV_per_atom": 5.84, "band_gap_eV": 0.0, "states_at_fermi_level_per_eV_per_atom": 0.26, "unenhanced_sommerfeld_coefficient_mJ_per_K2_per_mol_of_atoms": 0.61, "density_g_per_cm3": 3.83, "volume_Å3_per_atom": 24.47, "magnetic_order": "none", "dimensions_of_bonding": 3, "is_polar": false, "nearest_neighbours_Å": {"Y–S": 2.69}, "neighbours": {"Y1": "6 S (2 at 2.71 and 4 at 2.77 Å) [YS₆ octahedron]", "Y2": "6 S at 2.69 to 2.81 Å [YS₆ octahedron, angles 87 to 98°]", "S1": "4 Y (1 at 2.69, 1 at 2.71 and 2 at 2.73 Å)", "S2": "5 Y (4 at 2.77 and 1 at 2.81 Å)"}, "shortest_distances_of_other_pairs_Å": {"Y–Y": 3.9}, "lowest_mixture_of_other_formulas": [{"formula": "Y5S6", "space_group": "C2/m", "share_of_atoms": 0.524, "formation_energy_eV_per_atom": -2.368, "structure_is_from": "Alexandria"}, {"formula": "Y2S3", "space_group": "Ia-3", "share_of_atoms": 0.476, "formation_energy_eV_per_atom": -2.408, "structure_is_by_analogy": true}], "energy_above_that_mixture_meV_per_atom": -1}, "notes_on_the_results": {"notes": ["Through its 6 S, Y1 shares edges with 8 Y, and corners with 6 Y (Y–S–Y 171 to 176°). Through its 6 S, Y2 shares edges with 9 Y, and corners with 3 Y (Y–S–Y 171 to 176°).", "The Y₂S₃ in the mixture lies 9 meV per atom below a measured form, which is in space group P2_1/m (COD 4030479).", "Another structure of this formula, one from Alexandria in space group Cmmm, lies 11 meV per atom above the crystal.", "The relaxed crystal is itself among the listed phases, one built by analogy with a form of Y₃Se₂S₂.", "No lower state came from starting with parallel spins."]}, "run_times": {"relaxation_and_ground_state": ["The learned potential PET-MAD, first guess at the structure, which DFT may not use (7 atoms): 16 s on 4 vCPUs (AMD EPYC).", "r²SCAN single point, 4 runs (7 atoms): from 8 s (60 k-points, spin-polarised) to 15 s (200 k-points, spin-polarised, light settings) on 4 vCPUs (AMD EPYC), summing to 42 s.", "r²SCAN single point (7 atoms, 600 k-points): 6 s on 16 vCPUs (AMD EPYC).", "r²SCAN relaxation (7 atoms, 240 k-points, 5 steps): 7 s on 16 vCPUs (AMD EPYC).", "r²SCAN single point with band energies (7 atoms, 270 k-points, bands at 366 k-points): 7 s on 16 vCPUs (AMD EPYC).", "Together these used 9.2 vCPU-minutes."]}}